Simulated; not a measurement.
{"formula": "SrGa2(SeO3)4", "space_group": "P-1", "property": "effective masses", "method": {"name": "r²SCAN without spin–orbit coupling or phonons, as the bare bands' conductivity masses, averaged over each edge's carriers at 300 K", "program": "The DFT code and BoltzTraP2 26.3.1", "known_error": "We have no test on bands as narrow as its holes', whose masses depend strongly on the functional, and whose real carriers often hop as small polarons, while in our tests the electrons' masses of 12 semiconductors were 8% off HSE06's."}, "notes": ["A carrier's mass is the harmonic mean over directions.", "The distance to the next band is the least at one k-point, among the states within 0.1 eV of the edge.", "A density-of-states mass gives the effective density of states at 300 K, and can lie under the conductivity mass where a band isn't parabolic.", "Coordinates of k are in the reciprocal axes of the conventional cell.", "The remaining notes are on the crystal's structure and ground state.", "The gap in r²SCAN is typically 20 to 30% too narrow, by our tests."], "structure": {"cell": {"a": 5.148, "b": 6.886, "c": 14.879, "alpha": 85.79, "beta": 89.32, "gamma": 84.36}, "sites": [["Sr", "2i", 0.0725, 0.0067, 0.2507], ["Ga", "1a", 0, 0, 0], ["Ga", "1b", 0, 0, 0.5], ["Ga", "2i", 0.466, 0.4982, 0.249], ["Se", "2i", 0.0325, 0.5559, 0.6218], ["Se", "2i", 0.0372, 0.4445, 0.8797], ["Se", "2i", 0.4617, 0.1975, 0.5856], ["Se", "2i", 0.4849, 0.1961, 0.0834], ["O", "2i", 0.0015, 0.282, 0.9688], ["O", "2i", 0.0705, 0.7148, 0.5316], ["O", "2i", 0.121, 0.6516, 0.2061], ["O", "2i", 0.1927, 0.6519, 0.7073], ["O", "2i", 0.2027, 0.063, 0.6043], ["O", "2i", 0.2166, 0.9286, 0.8933], ["O", "2i", 0.2864, 0.3843, 0.3521], ["O", "2i", 0.2944, -0.0113, 0.4166], ["O", "2i", 0.2994, 1.0039, 0.081], ["O", "2i", 0.3606, 0.3929, 0.8561], ["O", "2i", 0.3972, 0.2542, 0.1907], ["O", "2i", 0.4958, 0.7514, 0.3051]], "relaxed_in": "r²SCAN", "starting_structure": "a calculated one from the Open Quantum Materials Database"}, "values": {"electron_mass_mₑ": 3.0, "electron_masses_by_direction_mₑ": {"at 4° from the normal to the bc plane": 1.5, "at 7° from [011]": 3.3, "at 30° from the normal to the ac plane": 48}, "electron_density_of_states_mass_mₑ": 7.5, "effective_density_of_conduction_states_at_300_K_per_cm3": 5.1e+20, "conduction_bottom_at": "near k = (0.25, −0.18, 0.09)", "distance_to_the_next_conduction_band_eV": 0.01, "hole_mass_mₑ": 11, "hole_masses_by_direction_mₑ": {"at 3° from [1−10]": 5.3, "at 13° from [111]": 16, "at 24° from [11−1]": 46}, "hole_density_of_states_mass_mₑ": 8.8, "effective_density_of_valence_states_at_300_K_per_cm3": 6.6e+20, "valence_top_at": "zone-boundary point k = (0.5, 0, 0.5)", "distance_to_the_next_valence_band_eV": 0.02}, "ground_state": {"method": "r²SCAN", "program": "dft", "energy_above_hull_meV_per_atom": 0, "magnetic_order": "none"}, "run_times": {"this_property": ["r²SCAN single point with band energies, 6 runs (38 atoms, 24 k-points): from 11 s (bands at 1 k-point) to 80 s (bands at 320 k-points) on 16 vCPUs (AMD EPYC), summing to 5.2 min.", "BoltzTraP2, band interpolation and Boltzmann transport (38 atoms, 8 bands, 586 irreducible k-points): 4 s on 4 vCPUs (Intel Xeon).", "Together these used 83 vCPU-minutes."]}}